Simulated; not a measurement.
{"formula": "K2NaMoF6", "space_group": "Fm-3m", "property": "surface energy and band edges", "of": {"face": "(1 1 0)", "termination": "2 F, with K2NaMoF2 at 1.45 Å beneath it as cut"}, "method": {"name": "r²SCAN+U (U = 2.7 eV on Mo) on a slab, with HSE06 for the band edges that are marked so", "program": "dft", "known_error": "Magnets with a gap are untested, and on ten faces of other crystals ionisation energies were on average 0.8 eV too low in r²SCAN and 0.4 eV off in HSE06, and up to 1.7 and 1.1 too low. No slab in those tests had a U."}, "notes": ["The slab was started in the crystal's magnetic order, and no other was tried at the face.", "The band edges are the crystal's own, and leave out the face's states in the gap.", "The moments are sizes, for each element's outermost atoms, however deep those lie. Each is within a sphere whose radius is about 0.4 of its atom's shortest bond, so a change in that bond at the face changes the value by that alone.", "The cut parts a slightly buckled plane of atoms, and a face that ends in the whole plane can have very different values.", "The cut breaks 23.5 K–F (3.01 Å) and 7.8 Na–F (2.20 Å) bonds per nm², for the two new faces together.", "With a U, the d or f electrons at a face may have several states, and no other was sought.", "The slab is bare and stoichiometric. A learned potential (PET-OMat) chose its cut and starting positions, from which r²SCAN+U relaxed it, with its middle held. A reconstruction may have been missed.", "The remaining notes are on the crystal's structure and ground state.", "A real form can lie above another if it is made at high pressure or temperature. DFT can also misrank two forms, as r²SCAN puts rutile above anatase, and hcp Co above bcc.", "The gap in r²SCAN+U may be too narrow, but a U on Mo or W can also open a gap in a crystal that is really a metal.", "r²SCAN+U can choose the wrong magnetic order, or give one to a crystal that really has none."], "caution": "Some of these results are doubtful; see the notes after them.", "structure": {"cell": {"a": 8.498}, "sites": [["K", "8c", 0.25, 0.25, 0.25], ["Na", "4a", 0, 0, 0], ["Mo", "4b", 0.5, 0.5, 0.5], ["F", "24e", 0.2585, 0, 0]], "relaxed_in": "r²SCAN+U (U = 2.7 eV on Mo)", "starting_structure": "a measured one from the Crystallography Open Database", "slab": {"atoms": 60, "thickness_A": 18.0, "surface_cell": {"a": 6.01, "b": 8.5, "gamma": 90.0}}}, "values": {"surface_energy_J_per_m2": null, "ionisation_energy_eV": 5.78, "electron_affinity_eV": 1.47, "ionisation_energy_hse06_eV": 5.5, "electron_affinity_hse06_eV": 1.2, "gap_at_face_eV": 3.44, "filled_surface_states_above_valence_top_eV": 0.65, "empty_surface_states_below_conduction_bottom_eV": 0.21, "tensile_surface_stress_averaged_over_directions_N_per_m": -0.3, "outer_atoms_move_out_from_slab_middle_A": {"F": -0.22}, "moment_within_spheres_of_topmost_atoms_μB": {"Mo": 1.66}, "their_moment_within_spheres_in_the_crystal_μB": {"Mo": 1.72}}, "ground_state": {"method": "r²SCAN+U", "program": "dft", "energy_above_hull_meV_per_atom": 8, "magnetic_order": "ferromagnetic", "kind_of_order_is_decided_in_this_method": false}, "notes_on_the_results": {"notes": ["Relaxed in a learned potential, the crystal would itself distort in this face's cell. That may have lowered the surface energy by up to 0.06 J/m², so it isn't given as a value. The slab's free planes may have distorted too, so its other values are less sure.", "The remaining notes are on the crystal's structure and ground state.", "The crystal lies 8 meV per atom above another structure of this formula, one from Alexandria in space group P2_1/c.", "The magnetic order is undecided, since the lowest states are too close to rank with confidence.", "The gap depends on the order: in r²SCAN+U and on the same k-points, another state, with opposed spins and no net moment, has a gap that is 0.11 eV wider."]}, "run_times": {"this_property": ["The learned potential PET-OMat, first guess at the structure, which DFT may not use (10 atoms): 7 s on 4 vCPUs (Intel Xeon).", "The learned potential PET-OMat, screening and relaxations of candidate slabs, 4 runs (at most 96 atoms): from 71 s (1 face) to 3.0 min (8 faces) on 16 vCPUs, summing to 7.2 min.", "r²SCAN+U relaxation in a fixed cell, 8 runs (spin-polarised, cell with vacuum): from 30 s (60 atoms, 4 k-points, 5 steps) to 2.5 min (90 atoms, 4 k-points, 10 steps) on 16 vCPUs, summing to 9.9 min.", "r²SCAN+U single point, 13 runs (spin-polarised): from 28 s (40 atoms, 12 k-points, cell with vacuum) to 37 min (90 atoms, 45 k-points, cell with vacuum) on 16 vCPUs (AMD EPYC), summing to 57 min.", "r²SCAN+U single point, 7 runs (spin-polarised): from 11 s (10 atoms, 96 k-points) to 1.8 min (60 atoms, 9 k-points, cell with vacuum) on 4 vCPUs, summing to 4.7 min.", "r²SCAN+U single point with band energies, 4 runs (spin-polarised, cell with vacuum): from 78 s (60 atoms, 12 k-points, bands at 16 k-points) to 4.4 min (90 atoms, 9 k-points, bands at 15 k-points) on 16 vCPUs (AMD EPYC), summing to 11 min.", "r²SCAN+U single point with band energies, 2 runs (10 atoms, bands at 1 k-point, spin-polarised): 6 s (3×3×3 k-mesh) and 8 s (4×4×4 k-mesh) on 4 vCPUs (AMD EPYC).", "HSE06 single point with band energies (10 atoms, 3×3×3 k-mesh, bands at 2 k-points, spin-polarised): 9 s on 16 vCPUs (AMD EPYC).", "PBEsol+U single point (10 atoms, 16 k-points, spin-polarised): 4 s on 4 vCPUs (Intel Xeon 6975P-C).", "HSE06 single point (10 atoms, 3×3×3 k-mesh, spin-polarised): 9 s on 16 vCPUs (AMD EPYC).", "HSE06 single point, 3 runs (4 k-points, spin-polarised, cell with vacuum): from 88 s (40 atoms) to 3.2 min (60 atoms) on 16 vCPUs (AMD EPYC), summing to 7.2 min.", "Together these used 25 vCPU-hours.", "These runs were for 5 cuts of its faces together."]}}